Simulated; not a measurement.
{"formula": "LiPdRhF6", "space_group": "P-31c", "property": "electric field gradients and quadrupole couplings", "method": {"name": "r²SCAN", "program": "dft", "known_error": "In our tests on 74 crystals, none a known magnet or with a U, 83 quadrupole couplings lay typically 10% from the measured ones, but small ones can be far off, and in four salts with nearly degenerate d orbitals Fe's Mössbauer splittings were mostly 1.6 to 3 times too large."}, "notes": ["The gradients are for atoms at rest. Vzz is the tensor's principal value of largest size. A coupling is the size of eQVzz/h, for the isotope's tabulated quadrupole moment Q (Stone, IAEA, INDC(NDS)-0833, 2021).", "The gradients are those of the magnetic state, whose order, uneven filling of the orbitals or slight distortion can give a site a gradient or an asymmetry that the structure's symmetry forbids. Where it makes a site's atoms differ, the largest is given. An NQR line leaves out the hyperfine field of that order, which would split it.", "The remaining notes are on the crystal's structure and ground state.", "r²SCAN can choose the wrong magnetic order, or give one to a crystal that really has none."], "caution": "The crystal's structure or ground state is in some doubt; see the notes after the results.", "structure": {"cell": {"a": 5.126, "c": 9.314}, "sites": [["Li", "2c", "1/3", "2/3", 0.25], ["Pd", "2b", 0, 0, 0], ["Rh", "2d", "2/3", "1/3", 0.25], ["F", "12i", 0.0025, 0.3509, 0.6339]], "relaxed_in": "r²SCAN", "starting_structure": "a calculated one from the Alexandria database"}, "values": {"sites": {"Li": {"Vzz_1e21_V_per_m2": -0.038, "asymmetry": 0.0, "Vzz_axis": "along c", "isotope": "7Li", "quadrupole_coupling_size_MHz": 0.037, "highest_NQR_line_MHz": 0.019}, "Pd": {"Vzz_1e21_V_per_m2": null}, "Rh": {"Vzz_1e21_V_per_m2": -2.5, "asymmetry": 0.0}, "F": {"Vzz_1e21_V_per_m2": 14.9, "asymmetry": 0.6}}}, "ground_state": {"method": "r²SCAN", "program": "dft", "energy_above_hull_meV_per_atom": 0, "magnetic_order": "antiferromagnetic"}, "notes_on_the_results": {"notes": ["In 10²¹ V/m², Vzz comes out as −0.72 (asymmetry 0.00) at Pd. That isn't given as a value, since it's what is left of large parts that cancel, on which our codes have disagreed.", "The remaining notes are on the crystal's structure and ground state.", "Without a U, the gap in r²SCAN of a compound with moments on an open d shell can be several times too narrow."]}, "run_times": {"this_property": ["r²SCAN single point with electric field gradients (18 atoms, 256 k-points, spin-polarised): 20 s on 16 vCPUs (Intel Xeon)."]}}